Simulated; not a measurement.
{"property": "adsorption energy", "adsorbate": "EtSH", "adsorbate_name": "ethanethiol", "adsorbate_formula": "C2H6S", "surface": "bare anatase TiO₂(001)", "series": ["Adsorption of EtSH on bare TiO₂ and SrTiO₃, changing the form and face", "Adsorption of EtSH on anatase TiO₂(001), changing how the surface is ended"], "definition": "The energy of the slab with one adsorbate, less those of the relaxed clean slab and the free adsorbate, so that a negative one means binding. It has no zero-point, thermal or spin–orbit term.", "method": "Plane-wave PAW DFT, with a dipole correction and Gaussian smearing of 0.01 eV, extrapolated to none. r²SCAN+rVV10 relaxed the slabs at a cutoff of 570 eV with a shifted 2×2 mesh. rev-vdW-DF2, RPBE-D3, HSE06-D3 and ωB97M-V are self-consistent single points on those structures, at 510 eV (570 for ωB97M-V). D3 is the dftd3 library's, with zero damping for RPBE and Becke–Johnson damping for HSE06. The free adsorbate is in a box, at Γ, relaxed from a conformer that the learned potential OrbMol chose. The DFT code's cutoffs are the middle of a smooth edge, and its single points have its search for lower electronic states. The slab's runs have no spin, and that with the adsorbate was tested for a magnetic state.", "slab": "The slab was cut from the bulk crystal, with 4 trilayers, of which the lowest 2 are held. Its back is bare and relaxed. Its cell has 72 O and 36 Ti, and one adsorbate on one side, which is 0.78 per nm².", "search": "The learned potential PET-MAD with D3 proposed poses from 80 starts and 48 further moves, and a second search proposed other sites for a product. DFT took a few steps in 12 trials, and went on to relax 6. The search was for the whole molecule, and didn't look for its reactions, whose products may lie much lower. Starts were put in contact, so a barrier may lie between the gas and a structure here.", "known_errors": "Against 25 measured energies of small molecules on bare MgO, TiO₂ and ZnO, r²SCAN+rVV10 passed our check. It missed them by 0.12 eV on average (20% of their mean), always binding too strongly, and changes between like cases by 0.08 eV (23%). The other methods' errors in the energies were 9% in rev-vdW-DF2, 17% in RPBE-D3, 24% in HSE06-D3 and 19% in ωB97M-V. None of those adsorbates had S, so this case counts as unchecked. In 76 adsorptions of molecules on silicon and, less often, its oxide and nitride, mostly weak ones, the mean differences from our values corrected to CCSD(T) were 8% (0.05 eV) for r²SCAN+rVV10, 10% for rev-vdW-DF2, 12% for ωB97M-V, 15% for RPBE-D3 and 17% for HSE06-D3. In 70 random cases, two searches that were at least as thorough as this one differed by over 0.05 eV in five (by up to 1.2 eV, or about 50%), and in a sixth only one of them found a minimum with the molecule whole. So a lower structure is missed in a few per cent or more. In 25 cases, 1.3 to 2 times the area moved the energy by 0.02 eV on average (1%), and 0.19 at most. In 27 cases on nine crystalline faces, a slab half as thick again moved it by 0.01 eV on average (1%) and 0.08 at most, but on rutile TiO₂(110) the thickness moved it by up to 0.3 eV (12%).", "notes": ["This slab is the plain cut, which leaves out any reconstruction of the real clean face. An adsorbate can open its strained Ti–O–Ti bridges.", "The energies here count from a higher, metastable form."], "adsorption_energy_eV": {"r²SCAN+rVV10": -1.12, "rev-vdW-DF2": -0.98, "RPBE-D3": -1.03, "HSE06-D3": -1.34, "ωB97M-V": -1.13}, "agreement": "The 5 functionals agree on the sign. They span 0.36 eV, or 32% of r²SCAN+rVV10's value.", "lower_product_from_another_start": {"about": "So in r²SCAN+rVV10 the whole adsorbate is at best metastable. The barrier to this wasn't calculated and may be high, and other products may lie lower.", "binding": "It is split into C2H5S (bonded to the surface's Ti) and H (bonded to the surface's O). Within the adsorbate 1 S–H bond opened. Within the slab 1 Ti–O bond opened.", "energy_from_the_same_zero_eV": {"r²SCAN+rVV10": -1.83, "rev-vdW-DF2": -1.6, "RPBE-D3": -1.58, "HSE06-D3": -2.09, "ωB97M-V": -1.71}}, "in_r²SCAN+rVV10": {"geometry": {"about": "A bond here is a distance within 0.4 Å of the sum of two covalent radii, or 0.3 Å with H.", "binding": "Its S is bonded to 1 Ti of the surface. Within the slab 1 Ti–O bond opened.", "bonds_to_the_surface": {"adsorbate S (which had bonds to 1 C and 1 H) to surface Ti (which had bonds to 5 O)": {"ang": [2.58], "bond_index_ICOBI": [0.47]}}, "height_of_its_lowest_S_over_the_outermost_O_ang": 1.74, "its_most_changed_bonds_free_and_adsorbed_ang": {"S–C": [[1.822, 1.835]]}, "angles_free_and_adsorbed_deg": {"at its bonded S": [[96.6], [95.9]]}, "largest_move_in_the_slab_but_for_H_ang": {"O": 1.27}, "shortest_distance_to_its_periodic_images_ang": 7.8}, "parts_of_the_energy_eV": {"straining_the_slab": 0.45, "straining_the_adsorbate": 0.07, "joining_the_two_in_those_shapes": -1.64}, "rVV10's_term_within_the_whole_eV": -0.24, "bader_charges_e": {"net_on_the_adsorbate's_atoms": 0.13, "at_its_closest_bonds_before_and_after": {"adsorbate S (which had bonds to 1 C and 1 H)": [0.0, 0.0], "surface Ti (which had bonds to 5 O)": [2.29, 2.24]}}, "dipole_of_the_free_adsorbate_debye": 1.72, "shift_of_the_vacuum_level_on_adsorption_eV": -0.28, "structure": {"about": "In Å, from the slab's nearest atom, with z along the outward normal.", "cell_ang": [[11.325, 0.0, 0.0], [0.0, 11.325, 0.0], [0.0, 0.0, 29.0]], "adsorbate": ["C 2.41 -3.01 1.94", "C 1.49 -1.86 1.57", "S -0.19 -2.41 1.08", "H 3.41 -2.62 2.14", "H 2.07 -3.53 2.84", "H 2.48 -3.75 1.14", "H 1.35 -1.16 2.39", "H 1.86 -1.30 0.71", "H -0.11 -3.63 1.65"], "nearest_atoms_of_the_slab": ["O 0.00 0.00 0.00", "O 3.74 -0.99 -0.79", "O 3.75 -4.74 -0.78", "Ti 0.00 -3.39 -1.30", "O 0.01 -5.01 -0.70", "O 1.81 -2.89 -1.63", "Ti 3.77 -3.08 -1.33", "O -1.81 -2.91 -1.66", "O 1.91 1.00 -1.72", "Ti 3.77 0.68 -1.36", "Ti 0.00 1.14 -1.18"]}}, "orbital_levels_from_the_vacuum_eV": {"about": "A thin slab's edges differ from a thick crystal's, and may be those of either face. An empty level within 1.2 eV of the vacuum is left out.", "r²SCAN+rVV10": {"clean_slab_over_the_whole_zone": {"highest_filled": -6.82, "lowest_empty": -4.43}, "free_adsorbate": {"highest_filled": -5.78}, "clean_slab_on_the_mesh": {"highest_filled": -6.86, "lowest_empty": -4.22}, "with_the_adsorbate_on_the_mesh": {"highest_filled": -6.59, "lowest_empty": -3.94, "shares_of_those_on_the_adsorbate": [0.0, 0.0]}}, "HSE06": {"clean_slab_over_the_whole_zone": {"highest_filled": -7.5, "lowest_empty": -3.97}, "free_adsorbate": {"highest_filled": -6.4}, "clean_slab_on_the_mesh": {"highest_filled": -7.55, "lowest_empty": -3.75}, "with_the_adsorbate_on_the_mesh": {"highest_filled": -7.29, "lowest_empty": -3.5, "shares_of_those_on_the_adsorbate": [0.0, 0.0]}}}, "runs_below": "They are those on the slab with its adsorbate, and any that ran out of memory. The references' had like inputs, and are left out with their warnings. The first steps were stopped after six on purpose, which the DFT code can call a failure.", "run_times": ["search for poses with the learned potential PET-MAD-S 1.6.0 and D3 (117 atoms): 1,744 s on 16 vCPUs (AMD EPYC).", "r²SCAN+rVV10 first steps from several poses in the DFT code, 4 runs (117 atoms): 907 to 2,565 s each on 8 vCPUs (AMD EPYC, Intel Xeon).", "r²SCAN+rVV10 relaxation, 6 runs (117 atoms): 151 to 836 s each on 8 vCPUs (AMD EPYC, Intel Xeon).", "relaxations with a learned potential, and not DFT (117 atoms): 55 s on one shared H100.", "r²SCAN+rVV10 single point, 3 runs (117 atoms): 617 to 949 s each on 16 vCPUs (Intel Xeon).", "rev-vdW-DF2 and RPBE single points, 2 runs (117 atoms): 105 to 147 s each on 8 vCPUs (AMD EPYC, Intel Xeon).", "HSE06 single point, 2 runs (117 atoms): 650 to 1,531 s each on 16 vCPUs (AMD EPYC, Intel Xeon).", "run in the DFT code that needed more memory, 2 runs: 2,095 to 2,986 s each on 16 vCPUs (AMD EPYC, Intel Xeon).", "ωB97M-V single point, 2 runs (117 atoms): 1,507 to 3,490 s each on 32 vCPUs (AMD EPYC, Intel Xeon)."]}